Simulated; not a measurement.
{"formula": "Cs4Ag2AsP", "space_group": "Amm2", "property": "relaxed structure and formation energy", "method": {"name": "r²SCAN+rVV10", "program": "dft"}, "notes": ["A learned potential took the relaxation's first steps, and DFT finished it. No distortion of lower symmetry was looked for, except any that an order of spins or orbitals brings, so the crystal may be unstable against one.", "The hull is built from a list of measured and predicted phases of these elements, in the same method. Most of those were relaxed by a learned potential and then loosely by DFT, which in a few left the potential's cell as it was.", "In our tests the cohesive energies of 22 transition metals missed by 0.4 eV per atom on average, and a compound carries its elements' errors in proportion.", "A label such as Cs1 counts that element's sites, in the structure's order.", "The formation energy is relative to bcc Cs, fcc Ag, grey As and black P (measured enthalpies usually start from red P or else from white P, which lies higher).", "Our list of phases has no other structure of this formula, so none was compared.", "The gap in r²SCAN+rVV10 is typically 20 to 30% too narrow, by our tests."], "structure": {"cell": {"a": 6.311, "b": 10.975, "c": 8.01}, "sites": [["Cs", "4d", 0, 0.1697, 0], ["Cs", "4e", 0.5, 0.1717, 0.2897], ["Ag", "4c", 0.256, 0, 0.6521], ["As", "2a", 0, 0, 0.4081], ["P", "2b", 0.5, 0, 0.8879]], "relaxed_in": "r²SCAN+rVV10", "before_relaxation": {"source": "a calculated one from the Open Quantum Materials Database", "space_group": "Amm2", "cell": {"a": 6.568, "b": 11.163, "c": 8.136}, "sites": [["Cs", "4d", 0, 0.1691, 0], ["Cs", "4e", 0.5, 0.171, 0.2982], ["Ag", "4c", 0.2562, 0, 0.6552], ["As", "2a", 0, 0, 0.416], ["P", "2b", 0.5, 0, 0.8853]]}}, "values": {"formation_energy_eV_per_atom": -0.467, "energy_above_hull_meV_per_atom": 0, "cohesive_energy_eV_per_atom": 2.47, "band_gap_eV": 1.17, "gap_is_direct": false, "least_direct_gap_eV": 1.22, "density_g_per_cm3": 5.11, "volume_Å3_per_atom": 34.68, "magnetic_order": "none", "dimensions_of_bonding": 3, "is_polar": true, "nearest_neighbours_Å": {"Ag–P": 2.44, "Ag–As": 2.54, "Cs–P": 3.69, "Cs–As": 3.7}, "neighbours": {"Cs1": "2 As at 3.70 and 3.76 Å, 2 Ag at 3.72 Å, 1 Cs at 3.73 Å and 2 P at 3.77 Å [CsAs₂P₂, with angles of 88, 114, 116 and 131°]", "Cs2": "2 P at 3.69 and 3.73 Å, 1 Cs at 3.77 Å, 2 Ag at 3.79 Å and 2 As at 3.80 Å [CsP₂As₂, with angles of 88, 112, 116 and 133°]", "Ag": "1 P at 2.44 Å, 1 As at 2.54 Å (P–Ag–As 180°) and 1 Ag at 3.08 Å", "As": "2 Ag at 2.54 Å (79° apart) and 8 Cs (2 at 3.70, 2 at 3.76 and 4 at 3.80 Å)", "P": "2 Ag at 2.44 Å (78° apart) and 8 Cs (2 at 3.69, 2 at 3.73 and 4 at 3.77 Å)"}, "lowest_mixture_of_other_formulas": [{"formula": "Cs2AgAs", "space_group": "Cmcm", "share_of_atoms": 0.5, "formation_energy_eV_per_atom": -0.496, "structure_is_by_analogy": true}, {"formula": "Cs2AgP", "space_group": "Cmcm", "share_of_atoms": 0.5, "formation_energy_eV_per_atom": -0.44, "structure_is_by_analogy": true}], "energy_above_that_mixture_meV_per_atom": 0}, "notes_on_the_results": {"notes": ["The relaxed crystal is itself among the listed phases, one from OQMD.", "No moments survive from a start with parallel spins.", "The band gap is indirect, from Γ to the zone-boundary point k = (0, 0.5, 0.5). The least direct gap lies at Γ. Here k is in the reciprocal axes of the conventional cell."], "on_the_method": {"known_error": "On compounds with a large volume per atom in our tests, it missed measured formation enthalpies by 0.06 eV per atom and volumes by 1.7% on average. Its competing phases and elements may have used any of our builds. Put on one zero, their energies agreed within 0.13 meV per atom in nine of ten, but about one magnetic run in fifty ended in another state."}}, "run_times": {"relaxation_and_ground_state": ["The learned potential PET-MAD, first guess at the structure, which DFT may not use (8 atoms): 18 s on 4 vCPUs (AMD EPYC).", "r²SCAN+rVV10 single point, 2 runs (8 atoms): 17 s (36 k-points, spin-polarised) and 24 s (144 k-points) on 4 vCPUs (Intel Xeon).", "r²SCAN+rVV10 relaxation (8 atoms, 36 k-points, 7 steps): 29 s on 4 vCPUs (Intel Xeon).", "r²SCAN+rVV10 single point with band energies, 2 runs (8 atoms, 36 k-points): 18 s (bands at 19 k-points) and 30 s (bands at 53 k-points) on 4 vCPUs (Intel Xeon).", "Together these used 9.1 vCPU-minutes."]}}